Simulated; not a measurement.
{"series": "Monolayers of α-In₂Se₃'s type, with Se–X–S–In–Se from the bottom", "what_changes": "the element X", "about": "These values are gathered from the members' own records, and the series may have further members that aren't given here. A pair of members is compared in the methods that have both. The methods disagree on it if two put it in opposite orders, each by more than any stated margin, and it's otherwise too close to tell if one is within that margin. Signs are counted likewise. A percentage is null where the mean size is within the margin. Agreement between methods doesn't show that they're right.", "quantities": [{"quantity": "the size of the polarisation, in pC/m", "methods_and_checks": ["Plane-wave PAW DFT in VASP, for free-standing layers with static nuclei, each in its method's own structure. Any values in HSE06 or the RPA are instead single points on the r²SCAN+rVV10 structures. Each layer's type of structure is assumed, and it may never have been made in that form. The cell is hexagonal, with 5 atoms. In the polar form the planes are stacked as AbBcA from the bottom, so that the lower metal is fourfold and the upper one sixfold, and reversal swaps those. The polar shift is the middle anion's height over the metals' mean. A metal counts as sixfold if its second distance to that anion is under 1.38 times its first, unless both metals' are over 1.3 times and they have slid over 0.3 of the lattice constant from the stacking AbCaB. The barrier is the top of the path over the polar form, with that form's lattice held. Polarisations, energies and gaps weren't checked against measurements. r²SCAN+rVV10's polar displacements are 21% off those measured in bulk crystals."], "members": [{"member": "AlInSSe₂ (Se–Al–S–In–Se from the bottom)", "note": "HSE06's barrier is on r²SCAN's path and lattice, with both metals fourfold, since it's lower there. Its two polarities differ, and r²SCAN+rVV10's barrier back is 52 meV.", "r²SCAN+rVV10": 14.38, "r²SCAN": 14.07, "PBEsol": 13.07, "LDA": 13.43, "HSE06": 14.45}, {"member": "GaInSSe₂ (Se–Ga–S–In–Se from the bottom)", "note": "Its two polarities differ, and r²SCAN+rVV10's barrier back is 1 meV. In PBEsol and LDA its energies are single points with 18×18 k-points, which is finer than in most cases. Its own record lists a doubt.", "r²SCAN+rVV10": 13.71, "r²SCAN": 13.38, "PBEsol": 12.45, "LDA": 12.84, "HSE06": 14.01}, {"member": "In₂SSe₂ (Se–In–S–In–Se from the bottom)", "note": "In LDA its energies are single points with 18×18 k-points, which is finer than in most cases.", "r²SCAN+rVV10": 13.33, "r²SCAN": 13.1, "PBEsol": 12.2, "LDA": 12.53, "HSE06": 13.69}], "agreement": {"margin": 0.1, "all methods": {"on_each_member's_sign": {"agree": 3, "disagree": 0}, "on_each_pair's_order": {"agree": 3, "disagree": 0}}, "r²SCAN against r²SCAN+rVV10": {"on_each_member's_sign": {"agree": 3, "disagree": 0}, "on_each_pair's_order": {"agree": 3, "disagree": 0}, "mean_difference": -0.29, "mean_absolute_difference_as_percent_of_the_mean_size": 2.1, "mean_absolute_difference_in_changes_between_members_as_percent_of_their_mean_size": 9.5}, "PBEsol against r²SCAN+rVV10": {"on_each_member's_sign": {"agree": 3, "disagree": 0}, "on_each_pair's_order": {"agree": 3, "disagree": 0}, "mean_difference": -1.23, "mean_absolute_difference_as_percent_of_the_mean_size": 8.9, "mean_absolute_difference_in_changes_between_members_as_percent_of_their_mean_size": 17.1}, "LDA against r²SCAN+rVV10": {"on_each_member's_sign": {"agree": 3, "disagree": 0}, "on_each_pair's_order": {"agree": 3, "disagree": 0}, "mean_difference": -0.873, "mean_absolute_difference_as_percent_of_the_mean_size": 6.3, "mean_absolute_difference_in_changes_between_members_as_percent_of_their_mean_size": 14.3}, "HSE06 against r²SCAN+rVV10": {"on_each_member's_sign": {"agree": 3, "disagree": 0}, "on_each_pair's_order": {"agree": 3, "disagree": 0}, "mean_difference": 0.243, "mean_absolute_difference_as_percent_of_the_mean_size": 1.8, "mean_absolute_difference_in_changes_between_members_as_percent_of_their_mean_size": 27.6}}}, {"quantity": "the barrier to uniform reversal with the lattice held, in meV per cell", "methods_and_checks": ["Plane-wave PAW DFT in VASP, for free-standing layers with static nuclei, each in its method's own structure. Any values in HSE06 or the RPA are instead single points on the r²SCAN+rVV10 structures. Each layer's type of structure is assumed, and it may never have been made in that form. The cell is hexagonal, with 5 atoms. In the polar form the planes are stacked as AbBcA from the bottom, so that the lower metal is fourfold and the upper one sixfold, and reversal swaps those. The polar shift is the middle anion's height over the metals' mean. A metal counts as sixfold if its second distance to that anion is under 1.38 times its first, unless both metals' are over 1.3 times and they have slid over 0.3 of the lattice constant from the stacking AbCaB. The barrier is the top of the path over the polar form, with that form's lattice held. Polarisations, energies and gaps weren't checked against measurements. r²SCAN+rVV10's polar displacements are 21% off those measured in bulk crystals."], "members": [{"member": "AlInSSe₂ (Se–Al–S–In–Se from the bottom)", "note": "HSE06's barrier is on r²SCAN's path and lattice, with both metals fourfold, since it's lower there. Its two polarities differ, and r²SCAN+rVV10's barrier back is 52 meV.", "r²SCAN+rVV10": 418.63, "r²SCAN": 433.5, "PBEsol": 247.23, "LDA": 239.57, "HSE06": 362.56}, {"member": "GaInSSe₂ (Se–Ga–S–In–Se from the bottom)", "note": "Its two polarities differ, and r²SCAN+rVV10's barrier back is 1 meV. In PBEsol and LDA its energies are single points with 18×18 k-points, which is finer than in most cases. Its own record lists a doubt.", "r²SCAN+rVV10": 599.46, "r²SCAN": 606.25, "PBEsol": 491.44, "LDA": 499.85, "HSE06": 552.59}, {"member": "In₂SSe₂ (Se–In–S–In–Se from the bottom)", "note": "In LDA its energies are single points with 18×18 k-points, which is finer than in most cases.", "r²SCAN+rVV10": 57.05, "r²SCAN": 96.8, "PBEsol": 60.3, "LDA": 54.27, "HSE06": 119.51}], "agreement": {"margin": 0.5, "all methods": {"on_each_member's_sign": {"agree": 3, "disagree": 0}, "on_each_pair's_order": {"agree": 3, "disagree": 0}}, "r²SCAN against r²SCAN+rVV10": {"on_each_member's_sign": {"agree": 3, "disagree": 0}, "on_each_pair's_order": {"agree": 3, "disagree": 0}, "mean_difference": 20.5, "mean_absolute_difference_as_percent_of_the_mean_size": 5.7, "mean_absolute_difference_in_changes_between_members_as_percent_of_their_mean_size": 6.1}, "PBEsol against r²SCAN+rVV10": {"on_each_member's_sign": {"agree": 3, "disagree": 0}, "on_each_pair's_order": {"agree": 3, "disagree": 0}, "mean_difference": -92.1, "mean_absolute_difference_as_percent_of_the_mean_size": 26.3, "mean_absolute_difference_in_changes_between_members_as_percent_of_their_mean_size": 32.2}, "LDA against r²SCAN+rVV10": {"on_each_member's_sign": {"agree": 3, "disagree": 0}, "on_each_pair's_order": {"agree": 3, "disagree": 0}, "mean_difference": -93.8, "mean_absolute_difference_as_percent_of_the_mean_size": 26.2, "mean_absolute_difference_in_changes_between_members_as_percent_of_their_mean_size": 32.5}, "HSE06 against r²SCAN+rVV10": {"on_each_member's_sign": {"agree": 3, "disagree": 0}, "on_each_pair's_order": {"agree": 3, "disagree": 0}, "mean_difference": -13.5, "mean_absolute_difference_as_percent_of_the_mean_size": 15.4, "mean_absolute_difference_in_changes_between_members_as_percent_of_their_mean_size": 21.9}}}, {"quantity": "the energy with sixfold metals and the middle anion centred (AbCaB) over the polar form's, on that form's lattice, in meV per cell", "methods_and_checks": ["Plane-wave PAW DFT in VASP, for free-standing layers with static nuclei, each in its method's own structure. Any values in HSE06 or the RPA are instead single points on the r²SCAN+rVV10 structures. Each layer's type of structure is assumed, and it may never have been made in that form. The cell is hexagonal, with 5 atoms. In the polar form the planes are stacked as AbBcA from the bottom, so that the lower metal is fourfold and the upper one sixfold, and reversal swaps those. The polar shift is the middle anion's height over the metals' mean. A metal counts as sixfold if its second distance to that anion is under 1.38 times its first, unless both metals' are over 1.3 times and they have slid over 0.3 of the lattice constant from the stacking AbCaB. The barrier is the top of the path over the polar form, with that form's lattice held. Polarisations, energies and gaps weren't checked against measurements. r²SCAN+rVV10's polar displacements are 21% off those measured in bulk crystals."], "members": [{"member": "AlInSSe₂ (Se–Al–S–In–Se from the bottom)", "note": "HSE06's barrier is on r²SCAN's path and lattice, with both metals fourfold, since it's lower there. Its two polarities differ, and r²SCAN+rVV10's barrier back is 52 meV.", "r²SCAN+rVV10": 561.14, "r²SCAN": 621.7, "PBEsol": 366.48, "LDA": 343.97, "HSE06": 584.65}, {"member": "GaInSSe₂ (Se–Ga–S–In–Se from the bottom)", "note": "Its two polarities differ, and r²SCAN+rVV10's barrier back is 1 meV. In PBEsol and LDA its energies are single points with 18×18 k-points, which is finer than in most cases. Its own record lists a doubt.", "r²SCAN+rVV10": 712.54, "r²SCAN": 777.64, "PBEsol": 598.83, "LDA": 576.24, "HSE06": 783.17}, {"member": "In₂SSe₂ (Se–In–S–In–Se from the bottom)", "note": "In LDA its energies are single points with 18×18 k-points, which is finer than in most cases.", "r²SCAN+rVV10": 167.1, "r²SCAN": 234.17, "PBEsol": 164.58, "LDA": 133.27, "HSE06": 289.21}], "agreement": {"margin": 0.5, "all methods": {"on_each_member's_sign": {"agree": 3, "disagree": 0}, "on_each_pair's_order": {"agree": 3, "disagree": 0}}, "r²SCAN against r²SCAN+rVV10": {"on_each_member's_sign": {"agree": 3, "disagree": 0}, "on_each_pair's_order": {"agree": 3, "disagree": 0}, "mean_difference": 64.2, "mean_absolute_difference_as_percent_of_the_mean_size": 13.4, "mean_absolute_difference_in_changes_between_members_as_percent_of_their_mean_size": 1.2}, "PBEsol against r²SCAN+rVV10": {"on_each_member's_sign": {"agree": 3, "disagree": 0}, "on_each_pair's_order": {"agree": 3, "disagree": 0}, "mean_difference": -104.0, "mean_absolute_difference_as_percent_of_the_mean_size": 21.6, "mean_absolute_difference_in_changes_between_members_as_percent_of_their_mean_size": 35.2}, "LDA against r²SCAN+rVV10": {"on_each_member's_sign": {"agree": 3, "disagree": 0}, "on_each_pair's_order": {"agree": 3, "disagree": 0}, "mean_difference": -129.0, "mean_absolute_difference_as_percent_of_the_mean_size": 26.9, "mean_absolute_difference_in_changes_between_members_as_percent_of_their_mean_size": 33.6}, "HSE06 against r²SCAN+rVV10": {"on_each_member's_sign": {"agree": 3, "disagree": 0}, "on_each_pair's_order": {"agree": 3, "disagree": 0}, "mean_difference": 72.1, "mean_absolute_difference_as_percent_of_the_mean_size": 15.0, "mean_absolute_difference_in_changes_between_members_as_percent_of_their_mean_size": 18.1}}}, {"quantity": "the polar shift, in Å", "methods_and_checks": ["Plane-wave PAW DFT in VASP, for free-standing layers with static nuclei, each in its method's own structure. Any values in HSE06 or the RPA are instead single points on the r²SCAN+rVV10 structures. Each layer's type of structure is assumed, and it may never have been made in that form. The cell is hexagonal, with 5 atoms. In the polar form the planes are stacked as AbBcA from the bottom, so that the lower metal is fourfold and the upper one sixfold, and reversal swaps those. The polar shift is the middle anion's height over the metals' mean. A metal counts as sixfold if its second distance to that anion is under 1.38 times its first, unless both metals' are over 1.3 times and they have slid over 0.3 of the lattice constant from the stacking AbCaB. The barrier is the top of the path over the polar form, with that form's lattice held. Polarisations, energies and gaps weren't checked against measurements. r²SCAN+rVV10's polar displacements are 21% off those measured in bulk crystals."], "members": [{"member": "AlInSSe₂ (Se–Al–S–In–Se from the bottom)", "note": "HSE06's barrier is on r²SCAN's path and lattice, with both metals fourfold, since it's lower there. Its two polarities differ, and r²SCAN+rVV10's barrier back is 52 meV.", "r²SCAN+rVV10": 0.261, "r²SCAN": 0.26, "PBEsol": 0.279, "LDA": 0.281}, {"member": "GaInSSe₂ (Se–Ga–S–In–Se from the bottom)", "note": "Its two polarities differ, and r²SCAN+rVV10's barrier back is 1 meV. In PBEsol and LDA its energies are single points with 18×18 k-points, which is finer than in most cases. Its own record lists a doubt.", "r²SCAN+rVV10": 0.286, "r²SCAN": 0.286, "PBEsol": 0.301, "LDA": 0.3}, {"member": "In₂SSe₂ (Se–In–S–In–Se from the bottom)", "note": "In LDA its energies are single points with 18×18 k-points, which is finer than in most cases.", "r²SCAN+rVV10": 0.399, "r²SCAN": 0.399, "PBEsol": 0.415, "LDA": 0.415}], "agreement": {"margin": 0.01, "all methods": {"on_each_member's_sign": {"agree": 3, "disagree": 0}, "on_each_pair's_order": {"agree": 3, "disagree": 0}}, "r²SCAN against r²SCAN+rVV10": {"on_each_member's_sign": {"agree": 3, "disagree": 0}, "on_each_pair's_order": {"agree": 3, "disagree": 0}, "mean_difference": -0.000333, "mean_absolute_difference_as_percent_of_the_mean_size": 0.1, "mean_absolute_difference_in_changes_between_members_as_percent_of_their_mean_size": 0.7}, "PBEsol against r²SCAN+rVV10": {"on_each_member's_sign": {"agree": 3, "disagree": 0}, "on_each_pair's_order": {"agree": 3, "disagree": 0}, "mean_difference": 0.0163, "mean_absolute_difference_as_percent_of_the_mean_size": 5.2, "mean_absolute_difference_in_changes_between_members_as_percent_of_their_mean_size": 2.2}, "LDA against r²SCAN+rVV10": {"on_each_member's_sign": {"agree": 3, "disagree": 0}, "on_each_pair's_order": {"agree": 3, "disagree": 0}, "mean_difference": 0.0167, "mean_absolute_difference_as_percent_of_the_mean_size": 5.3, "mean_absolute_difference_in_changes_between_members_as_percent_of_their_mean_size": 4.3}}}, {"quantity": "the gap, in eV", "methods_and_checks": ["Plane-wave PAW DFT in VASP, for free-standing layers with static nuclei, each in its method's own structure. Any values in HSE06 or the RPA are instead single points on the r²SCAN+rVV10 structures. Each layer's type of structure is assumed, and it may never have been made in that form. The cell is hexagonal, with 5 atoms. In the polar form the planes are stacked as AbBcA from the bottom, so that the lower metal is fourfold and the upper one sixfold, and reversal swaps those. The polar shift is the middle anion's height over the metals' mean. A metal counts as sixfold if its second distance to that anion is under 1.38 times its first, unless both metals' are over 1.3 times and they have slid over 0.3 of the lattice constant from the stacking AbCaB. The barrier is the top of the path over the polar form, with that form's lattice held. Polarisations, energies and gaps weren't checked against measurements. r²SCAN+rVV10's polar displacements are 21% off those measured in bulk crystals."], "members": [{"member": "AlInSSe₂ (Se–Al–S–In–Se from the bottom)", "note": "HSE06's barrier is on r²SCAN's path and lattice, with both metals fourfold, since it's lower there. Its two polarities differ, and r²SCAN+rVV10's barrier back is 52 meV.", "r²SCAN+rVV10": 1.654, "r²SCAN": 1.668, "PBEsol": 1.116, "PBEsol with spin–orbit coupling": 0.982, "LDA": 1.092, "HSE06": 1.946}, {"member": "GaInSSe₂ (Se–Ga–S–In–Se from the bottom)", "note": "Its two polarities differ, and r²SCAN+rVV10's barrier back is 1 meV. In PBEsol and LDA its energies are single points with 18×18 k-points, which is finer than in most cases. Its own record lists a doubt.", "r²SCAN+rVV10": 0.874, "r²SCAN": 0.883, "PBEsol": 0.483, "PBEsol with spin–orbit coupling": 0.353, "LDA": 0.428, "HSE06": 1.28}, {"member": "In₂SSe₂ (Se–In–S–In–Se from the bottom)", "note": "In LDA its energies are single points with 18×18 k-points, which is finer than in most cases.", "r²SCAN+rVV10": 1.282, "r²SCAN": 1.304, "PBEsol": 0.878, "PBEsol with spin–orbit coupling": 0.75, "LDA": 0.821, "HSE06": 1.643}], "agreement": {"margin": 0.02, "all methods": {"on_each_member's_sign": {"agree": 3, "disagree": 0}, "on_each_pair's_order": {"agree": 3, "disagree": 0}}, "r²SCAN against r²SCAN+rVV10": {"on_each_member's_sign": {"agree": 3, "disagree": 0}, "on_each_pair's_order": {"agree": 3, "disagree": 0}, "mean_difference": 0.015, "mean_absolute_difference_as_percent_of_the_mean_size": 1.2, "mean_absolute_difference_in_changes_between_members_as_percent_of_their_mean_size": 1.7}, "PBEsol against r²SCAN+rVV10": {"on_each_member's_sign": {"agree": 3, "disagree": 0}, "on_each_pair's_order": {"agree": 3, "disagree": 0}, "mean_difference": -0.444, "mean_absolute_difference_as_percent_of_the_mean_size": 35.0, "mean_absolute_difference_in_changes_between_members_as_percent_of_their_mean_size": 18.8}, "PBEsol with spin–orbit coupling against r²SCAN+rVV10": {"on_each_member's_sign": {"agree": 3, "disagree": 0}, "on_each_pair's_order": {"agree": 3, "disagree": 0}, "mean_difference": -0.575, "mean_absolute_difference_as_percent_of_the_mean_size": 45.3, "mean_absolute_difference_in_changes_between_members_as_percent_of_their_mean_size": 19.4}, "LDA against r²SCAN+rVV10": {"on_each_member's_sign": {"agree": 3, "disagree": 0}, "on_each_pair's_order": {"agree": 3, "disagree": 0}, "mean_difference": -0.49, "mean_absolute_difference_as_percent_of_the_mean_size": 38.6, "mean_absolute_difference_in_changes_between_members_as_percent_of_their_mean_size": 14.9}, "HSE06 against r²SCAN+rVV10": {"on_each_member's_sign": {"agree": 3, "disagree": 0}, "on_each_pair's_order": {"agree": 3, "disagree": 0}, "mean_difference": 0.353, "mean_absolute_difference_as_percent_of_the_mean_size": 27.8, "mean_absolute_difference_in_changes_between_members_as_percent_of_their_mean_size": 14.6}}}]}